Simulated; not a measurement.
{"formula": "Rb2La2IrO7", "space_group": "R-3c", "property": "electric field gradients and quadrupole couplings", "method": {"name": "r²SCAN", "program": "dft", "known_error": "These runs use the DFT code's usual PAW data, as the ground state did."}, "notes": ["The gradients are for atoms at rest. Vzz is the tensor's principal value of largest size. A coupling is the size of eQVzz/h, for the isotope's tabulated quadrupole moment Q (Stone, IAEA, INDC(NDS)-0833, 2021). A site's number counts its element's sites in the structure's order.", "Spin–orbit coupling is left out, which can move the gradients at and beside Ir. In our tests it moved some heavy elements' by next to nothing, and Bi's in Bi₂Se₃ by over half.", "The gradients are those of the magnetic state, whose order, uneven filling of the orbitals or slight distortion can give a site a gradient or an asymmetry that the structure's symmetry forbids. Where it makes a site's atoms differ, the largest is given. An NQR line leaves out the hyperfine field of that order, which would split it.", "The gradient at Ir depends on how its open d shell is filled, which spin–orbit coupling, left out here, can change. In our tests on four salts of Fe with nearly degenerate d orbitals, the splittings were mostly 1.6 to 3 times too large.", "The remaining notes are on the crystal's structure and ground state.", "With spin–orbit coupling a gap in r²SCAN is usually too narrow, so it needn't be nearer the real one than the gap without.", "The magnetic orders were compared without spin–orbit coupling, which is strong on Ir, and can change which is lowest.", "r²SCAN can choose the wrong magnetic order, or give one to a crystal that really has none."], "caution": "The crystal's structure or ground state is in some doubt; see the notes after the results.", "values": {"sites": {"Rb": {"Vzz_1e21_V_per_m2": -9.3, "asymmetry": 0.0, "isotope": "87Rb", "quadrupole_coupling_size_MHz": 30.0, "highest_NQR_line_MHz": 15.0}, "La": {"Vzz_1e21_V_per_m2": -10.1, "asymmetry": 0.04, "isotope": "139La", "quadrupole_coupling_size_MHz": 50.4, "highest_NQR_line_MHz": 10.8}, "Ir": {"Vzz_1e21_V_per_m2": 5.97, "asymmetry": 0.03, "Vzz_axis": "along c", "isotope": "191Ir", "quadrupole_coupling_size_MHz": 118, "highest_NQR_line_MHz": 58.9}, "O1": {"Vzz_1e21_V_per_m2": -3.31, "asymmetry": 0.01, "isotope": "17O", "quadrupole_coupling_size_MHz": 2.05, "highest_NQR_line_MHz": 0.616}, "O2": {"Vzz_1e21_V_per_m2": 6.57, "asymmetry": 0.1, "isotope": "17O", "quadrupole_coupling_size_MHz": 4.06, "highest_NQR_line_MHz": 1.22}}}, "structure": {"cell": {"a": 5.763, "c": 39.646}, "sites": [["Rb", "12c", 0, 0, 0.087], ["La", "12c", 0, 0, 0.1918], ["Ir", "6b", 0, 0, 0], ["O", "6a", 0, 0, 0.25], ["O", "36f", 0.0183, 0.4345, 0.1929]], "relaxed_in": "r²SCAN", "starting_structure": "a guess, made by putting other elements into another crystal's structure, and relaxing or resizing it with learned potentials"}, "ground_state": {"method": "r²SCAN", "program": "dft", "energy_above_hull_meV_per_atom": 0, "magnetic_order": "antiferromagnetic"}, "notes_on_the_results": {"notes": ["Among the atoms of Ir, Vzz lies along 2 different directions.", "By Löwdin's projections in the DFT code, Ir's d orbitals hold 6.56 electrons, and dxy + dx²−y² − (dxz + dyz)/2 − dz² is −0.09, with z along the axis of Vzz. These counts move charge from anions to cations, so they compare only between sites with like neighbours, and to about 0.03 electron. A positive imbalance makes Vzz more positive, but uneven p orbitals, which aren't counted, often outweigh it.", "The gradient at Ir is less sure than the known error says.", "The remaining notes are on the crystal's structure and ground state.", "The ground state's band edges weren't searched for again with spin–orbit coupling, so its gap with that may be too wide.", "Without a U, the gap in r²SCAN of a compound with moments on an open d shell can be several times too narrow."]}, "run_times": {"this_property": ["r²SCAN single point with electric field gradients (48 atoms, 72 k-points, spin-polarised): 76 s on 16 vCPUs (Intel Xeon).", "r²SCAN single point (48 atoms, 72 k-points, spin-polarised): 90 s on 16 vCPUs (AMD EPYC).", "Together these used 44 vCPU-minutes."]}}